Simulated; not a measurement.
{"formula": "V2CAs", "space_group": "P6_3/mmc", "property": "the elastic constants, and the bulk, shear and Young's moduli, in a hybrid", "method": {"name": "small strains in a hybrid, starting from the crystal as relaxed in r²SCANh", "program": "dft", "run_in": "r²SCANh", "as_run": ["The DFT code strained the relaxed crystal in r²SCANh. Its stresses are corrected for a coarse k-mesh by runs of r²SCAN. r²SCAN has next to no gap there, so a second coarse mesh checks that correction. With unscreened exchange a metal's shear constants may be further off."], "in_general": "The crystal is strained slightly along each independent direction, in the hybrid that relaxed it and its own magnetic order. Each cell's atoms are relaxed on a coarse k-mesh, and r²SCAN's change of stress on a fine one corrects for that, except in a magnetic or correlated insulator, or where a strain nearly closes r²SCAN's gap. The moduli are Hill's means at 0 K. The DFT code relaxes the crystal and each strained cell's atoms, and gives the stresses. Our own scripts combine them and fit the constants.", "caveats": ["Those differ slightly, which adds to the error of any difference between the runs, and can by itself fail a check."]}, "caution": "Some of these results are doubtful; see the notes after them.", "structure": {"cell": {"a": 3.098, "c": 11.173}, "sites": [["V", "4f", "1/3", "2/3", 0.5918], ["C", "2a", 0, 0, 0], ["As", "2c", "1/3", "2/3", 0.25]], "relaxed_in": "r²SCANh", "starting_structure": "a calculated one from the Materials Project"}, "values": {"bulk_modulus_in_GPa": 227, "shear_modulus_in_GPa": 142, "Young's_modulus_in_GPa": 352}, "notes_on_the_results": {"notes": ["The DFT code strained the relaxed crystal in r²SCANh. Its stresses are corrected for a coarse k-mesh by runs of r²SCAN. r²SCAN has next to no gap there, so a second coarse mesh checks that correction. With unscreened exchange a metal's shear constants may be further off.", "Elastic constants in GPa (atoms relaxed under strains of about 2%, x along a and y in the plane of a and b): C₁₁ = 377, C₁₂ = 131, C₁₃ = 160, C₃₃ = 393, C₄₄ = 185.", "A polycrystal, by Hill's mean: bulk modulus 227 GPa, shear modulus 142 GPa, Young's modulus 352 GPa, Poisson's ratio 0.24.", "With 243 k-points on the coarse mesh in place of 192, the bulk and shear moduli are 228 and 141 GPa, and single strains' stiffnesses move by up to 2%.", "Held at r²SCANh's lattice and not its own, and with its atoms relaxed, r²SCAN gives a bulk modulus of 230 GPa and a shear modulus of 136 GPa."], "on_the_method": {"caveats": ["With 243 k-points on the coarse mesh in place of 192, the bulk and shear moduli are 228 and 141 GPa, and single strains' stiffnesses move by up to 2%."]}}, "run_times": {"this_calculation": ["r²SCAN relaxation in a fixed cell for the elastic constants, 5 runs (8 atoms, 2,904 k-points): from 11 s (3 steps) to 86 s (5 steps) on 16 vCPUs (AMD EPYC), summing to 3.6 min.", "r²SCANh relaxation in a fixed cell for the elastic constants, 4 runs (8 atoms, 192 k-points): from 37 s (1 step) to 2.2 min (3 steps) on 16 vCPUs (AMD EPYC), summing to 5.7 min.", "r²SCAN single point for the elastic constants, 8 runs (8 atoms): from 4 s to 10 s (both of those: 243 k-points) on 4 vCPUs (AMD EPYC), summing to 60 s.", "r²SCAN single point for the elastic constants, 2 runs (8 atoms, 2,904 k-points): 12 to 15 s each on 4 vCPUs (AMD EPYC).", "r²SCAN single point for the elastic constants, 2 runs (8 atoms, 2,904 k-points): 15 to 25 s each on 16 vCPUs.", "r²SCANh single point for the elastic constants, 4 runs (8 atoms, 243 k-points): 27 to 65 s each on 16 vCPUs (AMD EPYC), summing to 3.5 min.", "Together these used 3.7 vCPU-hours."]}}